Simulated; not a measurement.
{"formula": "LaSeF", "space_group": "P6_3/mmc", "property": "infrared spectrum", "method": {"name": "r²SCAN, from the harmonic vibrations at Γ and the Born charges", "program": "dft", "known_error": "In our tests of r²SCAN on 200 measured infrared and Raman lines of 41 crystals, half of the frequencies were within 1.6% and nine in ten within 7%, soft ones worst, but no intensity was compared with a measurement."}, "notes": ["By symmetry, the optical modes are 2E2g, seen in Raman spectra alone; 2A2u + 2E1u, seen in infrared spectra alone; and 2B1g + B2u + E2u, seen in neither.", "The lines are at their harmonic, transverse frequencies. Stability away from Γ wasn't calculated. Intensities are areas, averaged over directions and for a mole of the formula as it's written. A relative one has the largest as 100, and is null where symmetry forbids the line. Brackets give the direction of the field that is absorbed. Only the main shares of the kinetic energy are given. A line with no motion named may still stretch bonds.", "The remaining notes are on the crystal's structure and ground state.", "The gap in r²SCAN is typically 20 to 30% too narrow, by our tests."], "caution": "The crystal's structure or ground state is in some doubt; see the notes after the results.", "values": {"infrared_active_lines": 4, "strongest_line_cm-1": 292, "its_intensity_km_per_mol": 542, "total_intensity_km_per_mol": 1181, "highest_polar_longitudinal_frequency_cm-1": 365, "lines": [{"frequency_cm-1": 78, "symmetry": "E2g", "relative_intensity": null, "raman_active": true, "kinetic_energy": "La 94%"}, {"frequency_cm-1": 110, "symmetry": "E2u", "relative_intensity": null, "raman_active": false, "kinetic_energy": "Se 100%"}, {"frequency_cm-1": 121, "symmetry": "A2u (∥ c)", "relative_intensity": 51, "raman_active": false, "kinetic_energy": "Se 48%, La 41%"}, {"frequency_cm-1": 122, "symmetry": "E1u (⊥ c)", "relative_intensity": 65, "raman_active": false, "kinetic_energy": "Se 64%, La 36%"}, {"frequency_cm-1": 134, "symmetry": "B1g", "relative_intensity": null, "raman_active": false, "kinetic_energy": "La 82%, F 18%"}, {"frequency_cm-1": 177, "symmetry": "B2u", "relative_intensity": null, "raman_active": false, "kinetic_energy": "Se 100%"}, {"frequency_cm-1": 218, "symmetry": "A2u (∥ c)", "relative_intensity": 2, "raman_active": false, "kinetic_energy": "F 81%, Se 19%"}, {"frequency_cm-1": 248, "symmetry": "B1g", "relative_intensity": null, "raman_active": false, "kinetic_energy": "F 82%, La 18%"}, {"frequency_cm-1": 292, "symmetry": "E1u (⊥ c)", "relative_intensity": 100, "raman_active": false, "kinetic_energy": "F 92%", "motion": "stretches La–F"}, {"frequency_cm-1": 300, "symmetry": "E2g", "relative_intensity": null, "raman_active": true, "kinetic_energy": "F 94%", "motion": "stretches La–F"}]}, "structure": {"cell": {"a": 4.223, "c": 8.246}, "sites": [["La", "2c", "1/3", "2/3", 0.25], ["Se", "2a", 0, 0, 0], ["F", "2d", "1/3", "2/3", 0.75]], "relaxed_in": "r²SCAN", "starting_structure": "a calculated one from the Materials Project"}, "ground_state": {"method": "r²SCAN", "program": "dft", "energy_above_hull_meV_per_atom": 0, "magnetic_order": "none"}, "notes_on_the_results": {"notes": ["The Born charges, as means over directions and each element's atoms, are 4.34 for La, −2.50 for Se and −1.83 for F.", "The remaining notes are on the crystal's structure and ground state.", "Only estimates put some other structures of this formula higher, so one may still be lower. They rest partly on a stored DFT result in the DFT code's r²SCAN+D4, shifted by a fit to the scale of the DFT code's r²SCAN, and partly on structures that a learned potential relaxed, and DFT didn't."]}, "run_times": {"this_property": ["r²SCAN DFPT Γ-point phonons, permittivity and Born charges with their ground state (6 atoms, 196 k-points, 256-point k-mesh for the field's response in a reduced basis): 41 s on 16 vCPUs (AMD EPYC)."]}}